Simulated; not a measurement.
{"formula": "LaRu2RhB2", "space_group": "Cmmm", "property": "surface energy and work function", "of": {"face": "(1 1 0)", "terminations": ["LaRu, with B at 1.59 Å beneath it as cut", "B, with RuRh at 0.84 Å beneath it as cut"]}, "method": {"name": "r²SCAN on a slab", "program": "dft", "known_error": "In our r²SCAN tests, work functions were 0.2 eV too low on average and up to 0.7 (37 faces of 16 crystals), and five elements' mean surface energies within 21% of measurement; compounds' are untested."}, "notes": ["The surface stress is rough: in our test on one face of a metal, it went from 0.8 to 1.9 N/m with the mesh and the thickness.", "The cut breaks 17.9 La–B (3.13 to 3.27 Å), 12.0 La–Rh (3.20 Å), 12.0 La–Ru (3.16 Å), 12.0 Ru–B (2.19 Å), 6.0 Ru–Rh (2.78 Å) and 6.0 Ru–Ru (2.82 Å) bonds per nm², for the two new faces together.", "The slab's two sides differ, so its energy and stress are their means, and any pair of numbers is in the order of the terminations.", "The slab is bare and stoichiometric. A learned potential (PET-OMat) chose its cut and starting positions, from which r²SCAN relaxed it, with its middle held. A reconstruction may have been missed, and no other thickness was tried."], "caution": "Some of these results are doubtful; see the notes after them.", "structure": {"cell": {"a": 5.639, "b": 9.587, "c": 3.008}, "sites": [["La", "2a", 0, 0, 0], ["Ru", "4f", 0.25, 0.25, 0.5], ["Rh", "2c", 0.5, 0, 0.5], ["B", "4i", 0, 0.3269, 0]], "relaxed_in": "r²SCAN", "starting_structure": "a guess, made by putting other elements into another crystal's structure, and relaxing or resizing it with learned potentials", "slab": {"atoms": 18, "thickness_A": 14.6, "surface_cell": {"a": 3.01, "b": 5.56, "gamma": 90.0}}}, "values": {"mean_surface_energy_J_per_m2": 2.18, "work_function_eV": [3.69, 5.28], "mean_tensile_surface_stress_averaged_over_directions_N_per_m": 0.8, "outer_atoms_move_out_from_slab_middle_A": [{"Ru": -0.02, "La": -0.24}, {"B": -0.52}]}, "ground_state": {"method": "r²SCAN", "program": "dft", "energy_above_hull_meV_per_atom": 28, "magnetic_order": "none"}, "notes_on_the_results": {"notes": ["The final run, on a finer mesh than the relaxation's, leaves forces of up to 0.08 eV/Å, so the moves are rough.", "Another cut of this face gives 2.22 J/m²."]}, "run_times": {"this_property": ["The learned potential PET-OMat, first guess at the structure, which DFT may not use (6 atoms): 8 s on 4 vCPUs (AMD EPYC).", "The learned potential PET-OMat, screening and relaxations of candidate slabs, 3 runs (at most 112 atoms): from 56 s (1 face) to 2.8 min (12 faces) on 16 vCPUs (AMD EPYC), summing to 4.7 min.", "r²SCAN relaxation in a fixed cell, 6 runs (cell with vacuum, 6 steps): from 22 s (18 atoms, 84 k-points) to 93 s (60 atoms, 28 k-points) on 16 vCPUs (AMD EPYC), summing to 5.0 min.", "r²SCAN single point, 11 runs: from 13 s (6 atoms, 2,520 k-points) to 90 s (60 atoms, 60 k-points, cell with vacuum) on 16 vCPUs, summing to 6.3 min.", "r²SCAN single point (6 atoms, 2,200 k-points): 34 s on 4 vCPUs (Intel Xeon).", "Together these used 4.3 vCPU-hours.", "These runs were for 6 cuts of its faces together."]}}